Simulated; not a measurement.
{"formula": "K2SnSb2Se6", "space_group": "P-3", "property": "effective masses", "method": {"name": "r²SCAN+rVV10 without spin–orbit coupling or phonons, as the bare bands' conductivity masses, averaged over each edge's carriers at 300 K", "program": "The DFT code and BoltzTraP2 26.3.1", "known_error": "In our tests against HSE06 with spin–orbit coupling, r²SCAN's mean masses were 8% off for the electrons of 12 semiconductors and 13% off for the holes of nine, which were mostly too light."}, "notes": ["A carrier's mass is the harmonic mean over directions.", "The distance to the next band is the least at one k-point, among the states within 0.1 eV of the edge.", "Coordinates of k are in the reciprocal axes of the conventional cell.", "The remaining notes are on the crystal's structure and ground state.", "Without spin–orbit coupling, a narrow gap in r²SCAN+rVV10 of a compound of Sb, Te, Hg or Tl can be too wide as well as too narrow."], "structure": {"cell": {"a": 7.176, "c": 7.472}, "sites": [["K", "2d", "1/3", "2/3", 0.429], ["Sn", "1a", 0, 0, 0], ["Sb", "2d", "1/3", "2/3", 0.962], ["Se", "6g", 0.0807, 0.3283, 0.7748]], "relaxed_in": "r²SCAN+rVV10", "starting_structure": "a calculated one, made by putting other elements into a structure from the Materials Project or the Crystallography Open Database and relaxing it with the learned potential PET-OMat"}, "values": {"electron_mass_mₑ": 0.51, "electron_masses_by_direction_mₑ": {"in the ab plane": 0.45, "along c": 0.67}, "electron_density_of_states_mass_mₑ": 0.5, "effective_density_of_conduction_states_at_300_K_per_cm3": 8.8e+18, "conduction_bottom_at": "Γ", "distance_to_the_next_conduction_band_eV": 1.43, "hole_mass_mₑ": 1.1, "hole_masses_by_direction_mₑ": {"in the ab plane": 0.79, "along c": 5.1}, "hole_density_of_states_mass_mₑ": 4.5, "effective_density_of_valence_states_at_300_K_per_cm3": 2.4e+20, "valence_top_at": "near k = (0.29, −0.06, 0.41)", "distance_to_the_next_valence_band_eV": 0.21}, "ground_state": {"method": "r²SCAN+rVV10", "program": "dft", "energy_above_hull_meV_per_atom": 8, "magnetic_order": "none"}, "run_times": {"this_property": ["r²SCAN+rVV10 single point with band energies, 5 runs (11 atoms, 81 k-points): from 10 s (bands at 36 k-points) to 26 s (bands at 320 k-points) on 16 vCPUs (Intel Xeon), summing to 96 s.", "r²SCAN+rVV10 single point with band energies (11 atoms, 81 k-points, bands at 1 k-point): 18 s on 4 vCPUs (Intel Xeon).", "BoltzTraP2, band interpolation and Boltzmann transport (11 atoms, 3 bands, 503 irreducible k-points): 3 s on 4 vCPUs (Intel Xeon).", "Together these used 27 vCPU-minutes."]}}